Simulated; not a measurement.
{"formula": "MgZnSeS", "space_group": "P3m1", "property": "point defect", "of": {"defect": "S vacancy"}, "method": {"name": "DD-RSH-CAM supercell at one k-point, with the atoms held where r²SCAN left them after a search in PBEsol, and corrected for its size", "program": "VASP 6.6.1, with our DFT code for the band gap and the permittivities, and pydefect 0.10.1 for the correction", "known_error": "Seven anion vacancies' levels were 0.2 eV from measured ones on average."}, "notes": ["Charges from +2 to 0 were calculated, in a supercell of 48 atoms whose images lie 10.4 Å apart. There, at one mean-value k-point, away from Γ, VASP relaxed eight defect structures with PBEsol, and then, with r²SCAN, the best at each charge that the defect held. A relaxation stops, often at its first step in the second functional, once it is predicted to gain under 4 meV more in the first or 8 meV in the second, and that gain is counted. One that runs out of steps may have up to 50 meV left. The size correction (after Kumagai and Oba) uses a static permittivity of 7.8 to 8.2 by axis.", "VASP then ran DD-RSH-CAM on four of the defect's structures and on the perfect cell, with the atoms held. Those are the states that were stable in r²SCAN or might become so, and the hybrid hasn't tested any other charge. The valence-band top is the perfect cell's highest level, moved by r²SCAN's step from its k-point to the true top, and the gap of 3.7 eV is DD-RSH-CAM's by our DFT code. DD-RSH-CAM's share of exact exchange falls from 100% at short range to 20% at long range, which is the inverse of the crystal's electronic permittivity, and is half way between at 0.4 Å.", "Only the nearest neighbours are listed, so longer bonds may be left out.", "The remaining notes are on the crystal's structure and ground state.", "The gap in r²SCAN is typically 20 to 30% too narrow, by our tests."], "caution": "Some of these results are doubtful; see the notes after them.", "values": {"host_band_gap_eV": 3.65, "stable_charges": [2, 0], "further_charges_may_be_stable": true, "transition_levels": [{"charges": "+2/0", "above_valence_band_eV": 2.62, "below_conduction_band_eV": 1.04}]}, "structure": {"cell": {"a": 3.995, "c": 6.586}, "sites": [["Mg", "1a", 0, 0, 0], ["Zn", "1b", "1/3", "2/3", 0.4793], ["Se", "1b", "1/3", "2/3", 0.8512], ["S", "1a", 0, 0, 0.3727]], "relaxed_in": "r²SCAN", "starting_structure": "a calculated one from the Open Quantum Materials Database"}, "ground_state": {"method": "r²SCAN", "program": "our DFT code", "energy_above_hull_meV_per_atom": 86, "magnetic_order": "none"}, "notes_on_the_results": {"notes": ["As the Fermi level rises through the gap, the defect's charge goes from +2 to 0. (+2/0) lies 2.62 eV above the valence-band top and 1.04 eV below the conduction-band bottom. It takes more than one electron at once (negative U), and there the charge +1 lies 0.28 eV higher. No negative state was found to be stable in the gap.", "Counting from the valence-band top, the study from r²SCAN's energies, in HSE06's gap of 2.9 eV, has (+2/0) at 2.04 eV. That puts (+2/0) 0.82 eV below HSE06's conduction-band bottom.", "At a charge of +2, one Mg atom nearby moves 1.3 Å away from the site, and then has 3 Se at 2.43 Å and 1 S at 2.69 Å. At a charge of 0, its 3 nearest Zn (at first 2.41 Å away) move by up to 0.6 Å outwards and 0.6 Å inwards, and its nearest Mg (at first 2.45 Å away) moves about 0.45 Å inwards.", "No run was made at a negative charge, since the search stops where PBEsol shows no level of the defect's own for more electrons, so such a state isn't ruled out."]}, "run_times": {"this_property": ["Our DFT code, r²SCAN DFPT permittivity and Born charges with their ground state (4 atoms, 196 k-points, further k-points of its own for the field's response): 21 s on 4 vCPUs (AMD EPYC).", "Our DFT code, RPA@r²SCAN dielectric matrix at one q-point with its ground state (4 atoms, 9 k-points, 817 empty bands, 150 eV screening cutoff): 12 s on 4 vCPUs (AMD EPYC).", "Our DFT code, DD-RSH-CAM single point (4 atoms, 144 k-points): 16 s on 16 vCPUs (AMD EPYC).", "Our DFT code, r²SCAN single point (4 atoms, 144 k-points): 6 s on 4 vCPUs (AMD EPYC).", "Our DFT code, HSE06 single point (4 atoms, 144 k-points): 11 s on 16 vCPUs (AMD EPYC).", "Our DFT code, r²SCAN single point with band energies (4 atoms, 243 k-points, bands at 4 k-points): 6 s on 4 vCPUs (AMD EPYC).", "Our DFT code, r²SCAN DFPT Γ-point phonons, permittivity and Born charges with their ground state (4 atoms, 196 k-points, further k-points of its own for the field's response): 20 s on 4 vCPUs (AMD EPYC).", "pydefect, finite-size charge corrections, 12 runs: 2 to 5 s each on 4 vCPUs (AMD EPYC), summing to 30 s.", "Its runs, timed or not, include those on the perfect crystal, and the semilocal search for the defect's structures."]}}